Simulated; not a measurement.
{"formula": "Nb2MnRh9", "space_group": "P4/mmm", "property": "magnetic ground state among collinear orders", "method": {"name": "r²SCAN", "program": "dft", "known_error": "On metals of V to Ni other than oxides and halides in our tests, it told rightly whether a magnet has a net moment or is an antiferromagnet in 82 of 96, made strong magnets' net moments 14% too large on average, and gave moments to 13 of 22 that have no magnetic order. Its competing phases and elements may have used any of our builds. Put on one zero, their energies agreed within 0.13 meV per atom in nine of ten, but about one magnetic run in fifty ended in another state."}, "notes": ["The moments are spins alone, and a site's is that within a sphere whose radius is about 0.4 of its atom's shortest bond.", "A label such as Rh1 counts that element's sites, in the structure's order.", "The polarisation is averaged over about 0.1 eV.", "Moments that are too large can reverse the polarisation's sign, as they do in iron.", "In our tests r²SCAN made most magnetic metals' net moments too large, a few by over half. A weak moment can be several times too large, and even a large one may not be real."], "caution": "Some of these results are doubtful; see the notes after them.", "structure": {"cell": {"a": 3.852, "c": 11.522}, "sites": [["Nb", "2g", 0, 0, 0.3289], ["Mn", "1a", 0, 0, 0], ["Rh", "1c", 0.5, 0.5, 0], ["Rh", "2e", 0, 0.5, 0.5], ["Rh", "2h", 0.5, 0.5, 0.3334], ["Rh", "4i", 0, 0.5, 0.1661]], "relaxed_in": "r²SCAN", "starting_structure": "a calculated one from the Alexandria database"}, "values": {"magnetic_order": "ferromagnetic", "kind_of_order_is_decided_in_this_method": false, "net_moment_μB_per_formula_unit": 3.45, "magnetisation_T": 0.24, "site_moments_μB": {"Mn": 3.85, "Rh1": -0.11, "Rh3": -0.04}, "spin_polarisation_at_fermi_level_percent": 24, "list_of_orders": [{"order": "parallel spins", "energy_meV_per_magnetic_atom": 0}, {"order": "spins opposed in 1/4 of the Mn–Mn pairs at 3.85 Å and none at 11.52 Å", "energy_meV_per_magnetic_atom": 4.6}, {"order": "spins opposed in none of the Mn–Mn pairs at 3.85 Å and all at 11.52 Å", "energy_meV_per_magnetic_atom": 5.2}, {"order": "spins opposed in half of the Mn–Mn pairs at 3.85 Å and none at 11.52 Å", "energy_meV_per_magnetic_atom": 30}, {"order": "spins opposed in all of the Mn–Mn pairs at 3.85 Å and all at 11.52 Å", "energy_meV_per_magnetic_atom": 62}]}, "ground_state": {"method": "r²SCAN", "program": "dft", "energy_above_hull_meV_per_atom": 4}, "notes_on_the_results": {"notes": ["By their coarse meshes of k-points, the list's energies can be several meV off.", "The magnetic order is undecided, since the lowest states are too close to rank with confidence. One of them has opposed spins and no net moment, and the values are for another.", "This is the lowest state found from seven collinear starts. The list's distances and energies, per Mn, are from rougher runs with fewer k-points, on the structure relaxed from parallel spins. With the two compared states relaxed and with the full k-points, the best other state (spins opposed in none of the pairs at 3.85 Å and all at 11.52 Å) lies 0.7 meV per Mn higher. The list leaves out further states, from +36 up."]}}